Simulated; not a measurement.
{"formula": "CuFe2Rh3S8", "space_group": "R3m", "property": "phonon spectrum", "method": {"name": "harmonic phonons by finite displacements in r²SCAN", "program": "The DFT code for the forces and phonopy 4.13 for the interpolation, with our own scripts for the force constants and sums", "known_error": "In our tests of r²SCAN on magnetic insulators, mostly with a U, the highest optical frequency at Γ, without any longitudinal shift, was typically 1% from the measured one and at worst 35% (17 crystals), and the entropy, which lacks the spins' part, up to 22% too low (4)."}, "notes": ["The force constants are from frozen waves at 4 distinct wavevectors, on a superlattice that is at least 13 Å across.", "The sums over the modes are given whether or not the crystal survives to each temperature, and leave out anharmonicity, thermal expansion and the spins' part.", "The forces are those of its calculated ferrimagnetic order at 0 K.", "An instability between the calculated wavevectors could be missed, as could a weak one to a uniform strain.", "The Debye temperature is that of a Debye spectrum with the same mean frequency, and can lie far from the usual one, which rests on the sound waves.", "The dispersion's lines are in the reciprocal axes of the conventional cell, and run from Γ up to the wave that doubles the primitive cell. A point with * is interpolated, which is least sure for the lowest branches, and can make a real mode imaginary. Without the LO–TO splitting, its longitudinal modes may be too low at ζ = 0, and any interpolated point is less sure.", "Wavevectors q are in the reciprocal axes of the conventional cell.", "The remaining notes are on the crystal's structure and ground state.", "r²SCAN's large moments can open a gap in a chalcogenide or pnictide of Fe, Co or Ni that is really a metal, as FeSe is, though a real gap may also be over twice as wide.", "r²SCAN can choose the wrong magnetic order, or give one to a crystal that really has none."], "caution": "Some of these results are doubtful; see the notes after them.", "values": {"has_imaginary_modes": false, "highest_frequency_cm-1": 409, "optical_frequencies_at_gamma_cm-1": [101, 101, 121, 125, 127, 127, 143, 145, 145, 169, 169, 189, 209, 209, 227, 235, 235, 264, 275, 275, 281, 291, 291, 302, 304, 307, 307, 321, 321, 335, 335, 336, 349, 352, 352, 364, 381, 381, 409], "frequencies_at_zone_boundary_cm-1": {"q = (0, 0, 3/2)": [66, 66, 87, 87, 114, 120, 124, 137, 137, 149, 159, 159, 167, 167, 173, 207, 207, 227, 244, 244, 264, 278, 278, 278, 288, 288, 294, 308, 308, 309, 313, 313, 334, 335, 335, 345, 345, 347, 362, 375, 375, 403], "q = (1/2, 0, 1/2)": [73, 73, 92, 96, 109, 117, 120, 123, 141, 148, 154, 162, 169, 172, 174, 182, 188, 214, 234, 242, 264, 269, 280, 280, 293, 296, 299, 300, 307, 311, 316, 317, 331, 334, 335, 346, 348, 356, 369, 375, 386, 401], "q = (0, 1/2, 1)": [78, 83, 98, 101, 116, 127, 128, 137, 144, 150, 153, 156, 161, 168, 179, 184, 184, 210, 241, 243, 271, 273, 273, 274, 294, 295, 300, 301, 302, 312, 312, 316, 324, 332, 337, 346, 347, 356, 367, 373, 387, 394]}, "dispersion_cm-1": {"(ζ, 0, 0)": {"ζ = 0": [0, 0, 0, 101, 101, 121, 125, 127, 127, 143, 145, 145, 169, 169, 189, 209, 209, 227, 235, 235, 264, 275, 275, 281, 291, 291, 302, 304, 307, 307, 321, 321, 335, 335, 336, 349, 352, 352, 364, 381, 381, 409], "ζ = 3/4*": [68, 70, 90, 104, 111, 117, 121, 134, 138, 143, 150, 158, 164, 171, 182, 197, 198, 218, 241, 242, 265, 273, 276, 279, 293, 294, 296, 303, 308, 309, 313, 316, 331, 334, 335, 344, 345, 355, 366, 375, 381, 402], "ζ = 3/2": [78, 83, 98, 101, 116, 127, 128, 137, 144, 150, 153, 156, 161, 168, 179, 184, 184, 210, 241, 243, 271, 273, 273, 274, 294, 295, 300, 301, 302, 312, 312, 316, 324, 332, 337, 346, 347, 356, 367, 373, 387, 394]}, "(ζ, ζ, 0)": {"ζ = 0": [0, 0, 0, 101, 101, 121, 125, 127, 127, 143, 145, 145, 169, 169, 189, 209, 209, 227, 235, 235, 264, 275, 275, 281, 291, 291, 302, 304, 307, 307, 321, 321, 335, 335, 336, 349, 352, 352, 364, 381, 381, 409], "ζ = 1/3*": [84, 88, 91, 104, 113, 121, 125, 130, 135, 143, 156, 160, 164, 173, 178, 185, 193, 197, 238, 241, 267, 270, 277, 278, 294, 296, 300, 301, 303, 312, 313, 316, 325, 332, 341, 345, 348, 356, 365, 377, 389, 394], "ζ = 1/2": [78, 83, 98, 101, 116, 127, 128, 137, 144, 150, 153, 156, 161, 168, 179, 184, 184, 210, 241, 243, 271, 273, 273, 274, 294, 295, 300, 301, 302, 312, 312, 316, 324, 332, 337, 346, 347, 356, 367, 373, 387, 394]}, "(0, 0, ζ)": {"ζ = 0": [0, 0, 0, 101, 101, 121, 125, 127, 127, 143, 145, 145, 169, 169, 189, 209, 209, 227, 235, 235, 264, 275, 275, 281, 291, 291, 302, 304, 307, 307, 321, 321, 335, 335, 336, 349, 352, 352, 364, 381, 381, 409], "ζ = 3/4*": [41, 41, 76, 97, 97, 123, 123, 135, 135, 143, 147, 147, 170, 170, 185, 208, 208, 227, 240, 240, 263, 276, 276, 279, 291, 291, 298, 306, 306, 307, 316, 316, 335, 336, 336, 347, 349, 349, 364, 378, 378, 407], "ζ = 3/2": [66, 66, 87, 87, 114, 120, 124, 137, 137, 149, 159, 159, 167, 167, 173, 207, 207, 227, 244, 244, 264, 278, 278, 278, 288, 288, 294, 308, 308, 309, 313, 313, 334, 335, 335, 345, 345, 347, 362, 375, 375, 403]}}, "density_of_states": {"bin_width_cm-1": 25, "percent_of_modes": [0, 1, 2, 5, 8, 9, 9, 6, 3, 5, 5, 12, 12, 11, 6, 5, 1]}, "mean_frequency_cm-1": 240, "mean_frequency_by_element_cm-1": {"Cu": 144, "Fe": 184, "Rh": 185, "S": 287}, "debye_temperature_of_the_mean_frequency_K": 461, "widest_gap_cm-1": 19, "branch_groups": [{"branches": 18, "range_cm-1": [0, 227], "kinetic_energy_percent": {"Rh": 38, "Fe": 25, "S": 21, "Cu": 16}}, {"branches": 2, "range_cm-1": [234, 244], "kinetic_energy_percent": {"S": 84}}, {"branches": 4, "range_cm-1": [263, 281], "kinetic_energy_percent": {"S": 84, "Rh": 13}}, {"branches": 18, "range_cm-1": [288, 409], "kinetic_energy_percent": {"S": 84}}], "zero_point_energy_meV_per_atom": 44.7, "vibrational_free_energy_meV_per_atom": {"50 K": 44, "100 K": 42, "200 K": 30, "298 K": 8, "600 K": -99, "1000 K": -300}, "vibrational_entropy_J_per_K_mol_atoms": {"50 K": 1.6, "100 K": 6.5, "200 K": 17.1, "298 K": 25.4, "600 K": 41.7, "1000 K": 54.2}, "isochoric_heat_capacity_J_per_K_mol_atoms": {"50 K": 3.8, "100 K": 11.0, "200 K": 19.2, "298 K": 22.0, "600 K": 24.2, "1000 K": 24.7}, "isochoric_specific_heat_at_298_K_J_per_g_K": 0.416, "mean_on_site_force_constant_N_per_m": {"Cu": 91, "Fe": 137, "Rh": 246, "S": 168}, "rms_displacement_along_one_axis_at_298_K_Å": {"Cu": 0.093, "Fe": 0.088, "Rh": 0.067, "S": 0.077}, "rms_displacement_along_one_axis_at_0_K_Å": {"Cu": 0.046, "Fe": 0.045, "Rh": 0.033, "S": 0.047}, "rms_displacement_by_axis_at_298_K_Å": {"Cu": {"c": 0.094, "perpendicular to c": 0.092}, "Fe": {"c": 0.086, "perpendicular to c": 0.089}, "Rh": {"c": 0.07, "perpendicular to c": 0.065}, "S": {"c": 0.078, "perpendicular to c": 0.077}}}, "structure": {"cell": {"a": 7.048, "c": 16.638}, "sites": [["Cu", "3a", 0, 0, 0], ["Fe", "3a", 0, 0, 0.2424], ["Fe", "3a", 0, 0, 0.6398], ["Rh", "9b", 0.168, 0.832, 0.4563], ["S", "3a", 0, 0, 0.3821], ["S", "3a", 0, 0, 0.8636], ["S", "9b", 0.1601, 0.8399, 0.7129], ["S", "9b", 0.1785, 0.8215, 0.205]], "relaxed_in": "r²SCAN", "starting_structure": "a calculated one from the Alexandria database"}, "ground_state": {"method": "r²SCAN", "program": "dft", "energy_above_hull_meV_per_atom": 11, "magnetic_order": "ferrimagnetic"}, "notes_on_the_results": {"notes": ["No Born charges could be had, so the LO–TO splitting is left out near Γ, and the top of each band of modes may be too low. So may the highest frequency, and any gap between the bands may be too wide or not be real.", "The zone's boundary is listed only where a wave doubles the cell. The softest mode there has 51% of its kinetic energy on Rh and 32% on S, and moves the atoms mostly perpendicular to c.", "The remaining notes are on the crystal's structure and ground state.", "The crystal's relaxation moved far from the starting structure."]}, "run_times": {"this_property": ["r²SCAN single point, 84 runs (spin-polarised): from 21 s (14 atoms, 6×6×6 k-mesh) to 2.2 min (28 atoms, 108 k-points) on 16 vCPUs, summing to 1.8 h.", "PBEsol+U single point, 16 runs (14 atoms, spin-polarised): from 16 s (24 k-points, light settings) to 61 s (48 k-points) on 4 vCPUs (AMD EPYC), summing to 8.1 min.", "PBEsol+U search for the lowest filling of the orbitals, 3 runs (14 atoms, 16 k-points, spin-polarised, light settings): 20 s to 3.6 min each on 4 vCPUs (AMD EPYC), summing to 4.5 min.", "PBEsol+U relaxation, 4 runs (14 atoms, spin-polarised): from 65 s to 88 s (both of those: 189 k-points, 5 steps) on 16 vCPUs (AMD EPYC), summing to 5.1 min.", "PBEsol+U single point with band energies, 3 runs (14 atoms, 392 k-points, spin-polarised): from 40 s (bands at 74 k-points) to 68 s (bands at 290 k-points) on 16 vCPUs (AMD EPYC), summing to 2.6 min.", "phonopy, phonon spectrum and thermal properties from given force constants (14 atoms): 2 s on 4 vCPUs (AMD EPYC).", "phonopy, phonon density of states from given force constants (14 atoms): 2 s on 4 vCPUs (AMD EPYC).", "phonopy, phonon dispersion from given force constants (14 atoms): 2 s on 4 vCPUs (AMD EPYC).", "Together these used 31 vCPU-hours."]}}